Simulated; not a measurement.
{"formula": "LiMgVO4", "space_group": "Cmcm", "property": "electric field gradients and quadrupole couplings", "method": {"name": "r²SCAN", "program": "dft", "known_error": "In our tests on 74 crystals, 83 quadrupole couplings of various elements lay typically 10% from the measured ones, and within 25% four times in five, though small ones can be far off."}, "notes": ["The gradients are for atoms at rest. Vzz is the tensor's principal value of largest size. A coupling is the size of eQVzz/h, for the isotope's tabulated quadrupole moment Q (Stone, IAEA, INDC(NDS)-0833, 2021). A site's number counts its element's sites in the structure's order.", "The remaining notes are on the crystal's structure and ground state.", "In a chromate or an alkali metal's vanadate, the gap in r²SCAN can be too wide, as four were by 15 to 23% in our tests."], "structure": {"cell": {"a": 5.624, "b": 8.571, "c": 6.216}, "sites": [["Li", "4c", 0, 0.3376, 0.25], ["Mg", "4a", 0, 0, 0], ["V", "4c", 0, 0.6455, 0.25], ["O", "8f", 0, 0.241, 0.5298], ["O", "8g", 0.2448, 0.5199, 0.25]], "relaxed_in": "r²SCAN", "starting_structure": "a measured one from the Crystallography Open Database"}, "values": {"sites": {"Li": {"Vzz_1e21_V_per_m2": -0.16, "asymmetry": 0.03, "isotope": "7Li", "quadrupole_coupling_size_MHz": 0.155, "highest_NQR_line_MHz": 0.077}, "Mg": {"Vzz_1e21_V_per_m2": -0.46, "asymmetry": 0.46, "isotope": "25Mg", "quadrupole_coupling_size_MHz": 2.24, "highest_NQR_line_MHz": 0.646}, "V": {"Vzz_1e21_V_per_m2": 1.41, "asymmetry": 0.15, "Vzz_axis": "along a", "isotope": "51V", "quadrupole_coupling_size_MHz": 1.78, "highest_NQR_line_MHz": 0.38}, "O1": {"Vzz_1e21_V_per_m2": 1.79, "asymmetry": 0.12, "isotope": "17O", "quadrupole_coupling_size_MHz": 1.11, "highest_NQR_line_MHz": 0.332}, "O2": {"Vzz_1e21_V_per_m2": 2.47, "asymmetry": 0.37, "isotope": "17O", "quadrupole_coupling_size_MHz": 1.53, "highest_NQR_line_MHz": 0.448}}}, "ground_state": {"method": "r²SCAN", "program": "dft", "energy_above_hull_meV_per_atom": 0, "magnetic_order": "none"}, "notes_on_the_results": {"notes": ["By Löwdin's projections, V's d orbitals hold 3.28 electrons, and dxy + dx²−y² − (dxz + dyz)/2 − dz² is +0.02, with z along the axis of Vzz. These counts move charge from anions to cations, so they compare only between sites with like neighbours, and to about 0.03 electron. A positive imbalance makes Vzz more positive, but uneven p orbitals, which aren't counted, often outweigh it."]}, "run_times": {"this_property": ["r²SCAN single point with electric field gradients (14 atoms, 288 k-points): 12 s on 4 vCPUs (AMD EPYC).", "r²SCAN single point (14 atoms, 288 k-points): 17 s on 4 vCPUs (AMD EPYC).", "Together these used 1.9 vCPU-minutes."]}}